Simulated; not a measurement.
{"formula": "Y2Ag6Al", "space_group": "P-3m1", "property": "relaxed structure and formation energy", "method": {"name": "r²SCAN", "program": "dft", "known_error": "On alloys and other crystals with few anions or none in our tests, it missed measured formation enthalpies by 0.05 eV per atom and volumes by 1.5% on average. Its competing phases and elements may have used any of our builds. Put on one zero, their energies agreed within 0.13 meV per atom in nine of ten, but about one magnetic run in fifty ended in another state."}, "notes": ["A learned potential took the relaxation's first steps, and DFT finished it. No distortion of lower symmetry was looked for, except any that an order of spins or orbitals brings, so the crystal may be unstable against one.", "The hull is built from a list of measured and predicted phases of these elements, in the same method. Most of those were relaxed by a learned potential and then loosely by DFT, which in a few left the potential's cell as it was.", "In our tests the cohesive energies of 22 transition metals missed by 0.4 eV per atom on average, and a compound carries its elements' errors in proportion.", "The states at the Fermi level are averaged over about 0.1 eV.", "The formation energy is relative to hcp Y (ferromagnetic in r²SCAN, unlike the real metal; the moments lower that metal by about 40 meV per Y atom), fcc Ag and fcc Al.", "Our list of phases has no other structure of this formula, so none was compared."], "values": {"formation_energy_eV_per_atom": -0.235, "energy_above_hull_meV_per_atom": 66, "cohesive_energy_eV_per_atom": 3.46, "band_gap_eV": 0.0, "states_at_fermi_level_per_eV_per_atom": 0.42, "unenhanced_sommerfeld_coefficient_mJ_per_K2_per_mol_of_atoms": 0.99, "density_g_per_cm3": 7.8, "volume_Å3_per_atom": 20.17, "magnetic_order": "none", "dimensions_of_bonding": 3, "is_polar": false, "nearest_neighbours_Å": {"Ag–Al": 2.65, "Y–Ag": 3.14}, "neighbours": {"Y": "12 Ag (6 at 3.14, 3 at 3.25 and 3 at 3.63 Å), 3 Al at 3.50 Å and 3 Y at 3.80 Å", "Ag": "1 Al at 2.65 Å, 6 Ag (2 at 2.79, 2 at 2.80 and 2 at 3.08 Å) and 4 Y (2 at 3.14, 1 at 3.25 and 1 at 3.63 Å)", "Al": "6 Ag at 2.65 Å and 6 Y at 3.50 Å [icosahedron]"}, "lowest_mixture_of_other_formulas": [{"formula": "Y14Ag51", "space_group": "P-6", "share_of_atoms": 0.628, "formation_energy_eV_per_atom": -0.239, "structure_is_from": "the Materials Project"}, {"formula": "Y2Ag4Al3", "space_group": "C2/m", "share_of_atoms": 0.333, "formation_energy_eV_per_atom": -0.415, "structure_is_from": "our own calculations"}, {"formula": "YAg2", "space_group": "I4/mmm", "share_of_atoms": 0.039, "formation_energy_eV_per_atom": -0.315, "structure_is_from": "the Materials Project"}], "energy_above_that_mixture_meV_per_atom": 66}, "structure": {"cell": {"a": 5.874, "c": 6.074}, "sites": [["Y", "2d", "1/3", "2/3", 0.1415], ["Ag", "6i", 0.175, 0.825, 0.6773], ["Al", "1a", 0, 0, 0]], "relaxed_in": "r²SCAN", "before_relaxation": {"source": "a calculated one from the Alexandria database", "space_group": "P-3m1", "cell": {"a": 6.036, "c": 5.917}, "sites": [["Y", "2d", "1/3", "2/3", 0.1476], ["Ag", "6i", 0.1769, 0.8231, 0.681], ["Al", "1a", 0, 0, 0]]}}, "notes_on_the_results": {"notes": ["No lower state came from starting with parallel or opposed spins."]}, "run_times": {"relaxation_and_ground_state": ["The learned potential PET-MAD, first guess at the structure, which DFT may not use (9 atoms): 14 s on 4 vCPUs (AMD EPYC).", "r²SCAN single point, 8 runs (9 atoms): from 4 s (180 k-points, light settings) to 16 s (4×4×4 k-mesh, spin-polarised) on 4 vCPUs (AMD EPYC), summing to 84 s.", "r²SCAN single point, 4 runs (18 atoms, spin-polarised, light settings): from 6 s (108 k-points) to 16 s (90 k-points) on 16 vCPUs (AMD EPYC), summing to 49 s.", "r²SCAN relaxation, 2 runs (9 atoms, 5 steps): 7 s (288 k-points) and 12 s (600 k-points) on 16 vCPUs (AMD EPYC).", "r²SCAN single point with band energies (9 atoms, 336 k-points, bands at 177 k-points): 11 s on 16 vCPUs (AMD EPYC).", "Together these used 28 vCPU-minutes."]}}